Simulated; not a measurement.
{"formula": "ZnNi2O3(O2)", "space_group": "Pmmn", "property": "lattice thermal conductivity", "of": {"temperature_K": 300}, "method": {"name": "harmonic phonons by finite displacements in r²SCAN+U+rVV10", "program": "Our DFT code for the forces and phonopy 4.13 for the interpolation, with our own scripts for the force constants and sums", "known_error": "In our tests of r²SCAN, 11 of 136 crystals with a measured structure had an imaginary mode, and in 7 crystals whose lowest mode was at 20i to 73i cm⁻¹, VASP's lay within 9 cm⁻¹ of it."}, "notes": ["The electrons are smeared by 0.15 eV, which weakens any anomaly that comes from the Fermi surface.", "r²SCAN can invent an imaginary mode in a magnetic metal: in our test it gave a stable ferromagnet (hcp Co) a large one, in two programs.", "The k-points can move a metal's low modes far: in our tests a denser mesh raised one by half in one metal, and made a large imaginary one real in another.", "The spectrum is that of this magnetic state, and weak moments that the real metal lacks could hide an instability.", "Wavevectors q are in the reciprocal axes of the conventional cell.", "The remaining notes are on the crystal's structure and ground state.", "r²SCAN+U+rVV10 can choose the wrong magnetic order, or give one to a crystal that really has none."], "caution": "Some of these results are doubtful; see the notes after them.", "structure": {"origin_choice": 2, "cell": {"a": 3.778, "b": 10.46, "c": 5.573}, "sites": [["Zn", "2a", 0.25, 0.25, 0.2717], ["Ni", "4e", 0.25, 0.5974, 0.9827], ["O", "2b", 0.25, 0.75, 0.788], ["O", "4e", 0.25, 0.0793, 0.0831], ["O", "4e", 0.25, 0.6869, 0.2949]], "relaxed_in": "r²SCAN+U+rVV10 (U = 2.4 eV on Ni)", "starting_structure": "a calculated one from the Alexandria database"}, "values": {"conductivity_W_per_m_K": null}, "ground_state": {"method": "r²SCAN+U+rVV10", "program": "our DFT code", "energy_above_hull_meV_per_atom": 325, "magnetic_order": "antiferromagnetic", "kind_of_order_is_decided_in_this_method": false}, "notes_on_the_results": {"notes": ["No conductivity was calculated, since the Boltzmann equation needs every phonon to be real.", "The imaginary modes weren't calculated again with more k-points, although too few can make one where the bands are steep.", "There are imaginary modes at 6 of the 8 wavevectors that were calculated. The lowest calculated mode is 334i cm⁻¹ at q = (1/2, 1/2, 0). It has 72% of its kinetic energy on O and 28% on Ni. O moves furthest. So the crystal, as calculated, would distort at 0 K.", "The remaining notes are on the crystal's structure and ground state.", "The magnetic order is undecided, since the lowest states are too close to rank with confidence.", "The crystal's O₂ or O₃ groups have unpaired electrons, which r²SCAN+U+rVV10 spreads into a band. The superoxides of K, Rb and Cs are really insulators (Kováčik et al., 2012, arXiv:1206.1423), and this crystal may well be one too."]}, "run_times": {"this_property": ["Our DFT code, r²SCAN+U+rVV10 single point, 67 runs (spin-polarised): from 32 s (32 atoms, 96 k-points) to 2.8 min (64 atoms, 48 k-points) on 16 vCPUs (AMD EPYC), summing to 1.8 h.", "phonopy, phonon spectrum and thermal properties from given force constants (16 atoms): 2 s on 4 vCPUs (AMD EPYC).", "phonopy, phonon density of states from given force constants (16 atoms): 2 s on 4 vCPUs (AMD EPYC).", "Together these used 29 vCPU-hours."]}}